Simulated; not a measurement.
{"formula": "CaAgP", "space_group": "P-62m", "property": "point defect", "of": {"defect": "Er on Ca's site"}, "method": {"name": "r²SCAN supercell at one k-point, searched from several starting structures in PBEsol, corrected for its size, and set against HSE06's band edges, with the 4f electrons of Er held in the core, as many as Er³⁺ has", "program": "VASP 6.6.1, with our DFT code for the band edges and the permittivity, and pydefect 0.10.1 for the correction", "known_error": "This sort of defect wasn't checked systematically, but donors' levels deeper than 0.1 eV were 0.4 eV from measured ones on average, and anion vacancies' 0.6 eV; any level at which the 4f shell of Er gains or loses an electron is missing, and so is any charge that needs one; formation energies were 0.5 eV off for Schottky and Frenkel pairs, nearly all in halides, and a like calculation of neutral oxygen vacancies was 0.8 eV off; those tests had no host whose gap r²SCAN closes."}, "notes": ["Charges from +1 to −1 were calculated, in a supercell of 54 atoms whose images lie 10.9 Å apart. There, at one mean-value k-point, away from Γ, VASP relaxed ten defect structures with PBEsol, and then, with r²SCAN, the best at each charge that the defect held. A relaxation stops, often at its first step in the second functional, once it is predicted to gain under 4 meV more in the first or 8 meV in the second, and that gain is counted. One that runs out of steps may have up to 50 meV left. The size correction (after Kumagai and Oba) uses a static permittivity of 18 to 25 by axis, from our DFT code's perturbation theory with r²SCAN. That functional gives this crystal next to no gap, so the permittivity is a rough one, from a coarse k-mesh that avoids the points of high symmetry."], "caution": "Some of these results are doubtful; see the notes after them.", "values": {"host_band_gap_eV": 0.15, "stable_charges": [1, 0], "transition_levels": [{"charges": "+1/0", "above_valence_band_eV": 0.15, "below_conduction_band_eV": 0.01, "kind": "shallow donor"}], "formation_energy_with_fermi_level_at_valence_band_top_eV": {"+1": 0.72, "0": 0.87}, "formation_energy_with_fermi_level_in_mid_gap_eV": 0.8, "growth_for_these_energies": {"favours_the_defect": "most", "chemical_potentials_from_elements_at_0_K_eV": {"Er": -2.62, "Ca": -1.5}, "in_equilibrium_with": ["elemental Ag", "solid ErP from the Materials Project"]}}, "structure": {"cell": {"a": 7.031, "c": 4.184}, "sites": [["Ca", "3f", 0.4119, 0, 0], ["Ag", "3g", 0.7482, 0, 0.5], ["P", "1a", 0, 0, 0], ["P", "2d", "1/3", "2/3", 0.5]], "relaxed_in": "r²SCAN", "starting_structure": "a measured one from the Crystallography Open Database"}, "ground_state": {"method": "r²SCAN", "program": "our DFT code", "energy_above_hull_meV_per_atom": 0, "magnetic_order": "none"}, "notes_on_the_results": {"notes": ["Aligned by the mean electrostatic potential, HSE06's valence-band top lies 0.21 eV below r²SCAN's, and its conduction-band bottom 0.06 eV below r²SCAN's, whose gap is 0.01 eV with the supercell's settings. Since its bands meet or nearly do, r²SCAN's edges needn't be the same states as HSE06's, so whatever rests on them is rough. Unless it is said below, a deep level stays put while those edges move, so its depth changes by that edge's shift.", "The level (+1/0) is shallow: no deeper state of its electron was found by a search that began in PBEsol, and a hydrogen-like model with a calculated band mass of 0.18 free-electron masses binds it by under 0.01 eV.", "At a charge of +1, it has 5 P at 2.76 to 2.92 Å and 6 Ag at 3.15 to 3.28 Å, where Ca had 5 P at 2.90 to 2.98 Å and 6 Ag at 3.16 to 3.28 Å.", "The 4f electrons of Er are held in the core, so any band edge, level or trapping that they would bring is left out. At a charge of −1 the extra electrons spread widely from each of the search's usual starting structures that settled in PBEsol, whose conduction band lies too low. So four distorted starting structures were relaxed again at a k-point where that band lies 0.14 eV higher. None gave a settled structure with those electrons localised in the gap. A DX centre isn't ruled out.", "With so narrow a gap in r²SCAN the bands are far from parabolic, so the band mass is rough, and so is a shallow level's depth. Only the nearest neighbours are listed, so longer bonds may be left out.", "The remaining notes are on the crystal's structure and ground state.", "The ground state's bands, in r²SCAN, touch or overlap only slightly, and that functional can close a real gap."]}, "run_times": {"this_property": ["Our DFT code, r²SCAN single point (9 atoms, 96 k-points): 9 s on 4 vCPUs (AMD EPYC).", "Our DFT code, HSE06 single point with band energies, 3 runs (9 atoms, 112 k-points): from 54 s (bands at 1 k-point) to 71 s (bands at 3 k-points) on 16 vCPUs (AMD EPYC), summing to 3.1 min.", "Our DFT code, r²SCAN single point with band energies (9 atoms, 112 k-points, bands at 4 k-points): 10 s on 4 vCPUs (AMD EPYC).", "Our DFT code, r²SCAN DFPT permittivity and Born charges with their ground state (9 atoms, 54 k-points): 4.7 min on 4 vCPUs (AMD EPYC).", "Our DFT code, r²SCAN DFPT Γ-point phonons with their ground state (9 atoms, 54 k-points): 16 min on 4 vCPUs (AMD EPYC).", "pydefect, finite-size charge corrections, 9 runs: 2 to 3 s each on 4 vCPUs (AMD EPYC), summing to 22 s.", "Its runs, timed or not, include those on the perfect crystal, and any on an element, but not those behind its hull of competing phases."]}}